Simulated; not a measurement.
{"formula": "Zr3Cu2AuAl3", "space_group": "P-62m", "property": "optical response and colour of a metal", "method": {"name": "r²SCAN", "program": "dft", "known_error": "In our tests on 21 metals, its reflectance near 633 nm missed the measured one by 4 percentage points in the median, but by 19 to 28 in copper, TiN and AuAl₂, and in an earlier test by 38 in VN."}, "notes": ["The spectrum is that of independent particles, without local fields or spin–orbit coupling. The free electrons' damping isn't calculated, but taken as 0.1 eV. The transitions between bands are smeared by 0.1 eV, and their lifetimes, which would smooth peaks and dips, are left out.", "A reflectance is a flat surface's at normal incidence, and the colour is that of its mirror reflection in daylight. They and ε are means over polarisations. The film is free-standing and has that mean ε, and the sunlight is AM1.5G. The sphere is far smaller than the wavelength, and a value for a range is a mean over photon energy.", "r²SCAN puts the filled d bands of Cu too high, so any transitions from them begin too low, in a true metal by some tenths of an eV.", "The lowest plasmon is taken as the first energy at which ε₁ rises through zero with an ε₂ under 2, or under 5 if that zero is sharp. The strongest peak of energy loss can lie far higher. Over 8 eV ε₁ often grazes zero, so the plasmon can be many eV wide, and another zero could have counted. Its energy hasn't been tested against measurement."], "structure": {"cell": {"a": 6.627, "c": 4.074}, "sites": [["Zr", "3f", 0.4267, 0, 0], ["Cu", "2d", "1/3", "2/3", 0.5], ["Au", "1a", 0, 0, 0], ["Al", "3g", 0.7449, 0, 0.5]], "relaxed_in": "r²SCAN", "starting_structure": "a calculated one from the Open Quantum Materials Database"}, "values": {"unscreened_plasma_energy_of_free_electrons_eV": 1.61, "least_unscreened_plasma_energy_over_polarisations_eV": 1.38, "polarisation_of_plasmon_and_onset": "along c", "lowest_plasmon_eV": 15.46, "interband_onset_eV": null, "reflectance_percent": {"450 nm": 52, "550 nm": 52, "633 nm": 55, "650 nm": 55}, "permittivity_at_633_nm": {"ε1": 3.1, "ε2": 24}, "interband_ε2": {"0.5 eV": 49, "0.75 eV": 35, "1 eV": 45, "1.25 eV": 37, "1.5 eV": 26, "2 eV": 23, "3 eV": 14, "5 eV": 11}, "colour_CIELAB": {"L*": 78, "a*": 1, "b*": 1, "C*": 2}, "sunlight_absorbed_by_an_opaque_piece_percent": 44, "daylight_through_a_10_nm_film_percent": 22, "width_of_hyperbolic_range_eV": 0.0, "absorption_of_a_small_sphere_in_water_um2_per_um3": {"400 to 700 nm": 14, "700 to 1350 nm": 4.4}, "mean_interband_ε2_from_800_to_2500_nm": 37}, "ground_state": {"method": "r²SCAN", "program": "dft", "energy_above_hull_meV_per_atom": 11, "magnetic_order": "none"}, "notes_on_the_results": {"notes": ["The free electrons' plasma energy is 1.61 eV (1.4 across c and 2.0 along c). The plasmon is given for light polarised along c, where the crystal conducts best. That polarisation's ε₁ first rises through zero at 0.17 eV, but with an ε₂ of 133 that is too damped to count as a plasmon. The lowest zero that is sharp, or has little loss, is the plasmon at 15.46 eV.", "Up to 8 eV, the mean ε₂ of the transitions between bands has a local peak of 45 at 1.0 eV. For light polarised along c, the ε₂ of the transitions between bands is already over 1 at 0.3 eV, the lowest energy that is looked at, so no onset is given. A clear window, in which it stays under 1 just above the plasmon, is looked for only where the plasmon lies under 5 eV.", "The absorption of a small sphere of it in water has no strong, clear peak between 0.5 and 5 eV, but rises to 45 μm² per μm³ by 5 eV. The sphere's plasmon needs ε₁ near −3.5 and a small ε₂.", "From 2.80 eV to 3.90 eV, ε₁ is negative for one polarisation and positive for another, and that is the widest of several such stretches. But to count as hyperbolic it has to be larger in size than ε₂ in both, and no such range is 0.05 eV wide. Within that stretch it comes nearest at 3.04 eV, where ε is −3.7 + 14i across c and 2.1 + 12i along c."]}, "run_times": {"this_property": ["r²SCAN single point with independent-particle optics (9 atoms, 539 k-points, 114 bands, k·p interpolation between the k-points): 60 s on 4 vCPUs (AMD EPYC)."]}}